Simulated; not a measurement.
{"formula": "Dy2Al", "space_group": "Pnma", "property": "orbital make-up of the electronic states", "method": {"name": "r²SCAN, with Löwdin's projections of the states", "program": "our DFT code", "known_error": "In our tests on 61 crystals, our DFT code and VASP agreed within 0.05 eV on a centre and 1 point on a share nine times in ten, but another choice of orbitals often changes a share by 10 to 60% of itself, and typically moves a centre by 0.1 eV, or by 0.3 for an early metal's d and 0.7 for a metal's p."}, "notes": ["Our DFT code projects the states on free atoms' orbitals, made orthogonal by Löwdin's method, and our own script averages over energy, so counts and shares are approximate.", "A shell's centre is the mean energy of the middle 80% of its filled states, over all its element's atoms, and its marks are the means around their 10% and 90% points. Its count includes its share of the bonds, so a formally empty shell has one too.", "Energies are from the Fermi level, and states are counted down to −17 eV. A shell may have gaps between its marks, so its centre is a mean and needn't be a level. Weight in a distant band can pull a mark far out, and the centre too.", "Densities of states are of both spins, and are converged to about 5%, except beside narrow peaks and in dips. Those at the Fermi level are averaged over about 0.1 eV, so beside a steep edge they take in its tail.", "The rest of the states lies in shells that aren't named, such as most elements' outer s, or in no orbital, as between the atoms. Most metals' empty p shells aren't projected on, so their neighbours' counts and shares take in part of that weight.", "The d shell of Dy is wide enough to take in part of the neighbours' states, so its weight in the filled states and at the Fermi level can be too high.", "The remaining notes are on the crystal's structure and ground state.", "Dy is calculated as trivalent, with its 4f electrons held in the core, so their moment and levels are left out. Its PAW file is pslibrary's, regenerated with an added f projector that was set by agreement with VASP."], "caution": "The crystal's structure or ground state is in some doubt; see the notes after the results.", "structure": {"cell": {"a": 6.536, "b": 5.088, "c": 9.417}, "sites": [["Dy", "4c", 0.0255, 0.25, 0.2091], ["Dy", "4c", 0.1909, 0.25, 0.5737], ["Al", "4c", 0.2109, 0.25, 0.8972]], "relaxed_in": "r²SCAN", "starting_structure": "a calculated one from the Materials Project"}, "values": {"filled_shells": {"Dy 5d": {"electrons_per_atom": 2.1, "centre_eV": -1.56, "lower_mark_eV": -4.2, "upper_mark_eV": -0.3}, "Al 3p": {"electrons_per_atom": 2.4, "centre_eV": -1.78, "lower_mark_eV": -3.4, "upper_mark_eV": -0.6}}, "states_at_the_fermi_level_per_eV_per_atom": 0.75, "mean_states_per_eV_per_atom_in_ranges_from_the_fermi_level": {"−1.5 to 0 eV": 0.79, "−0.3 to 0 eV": 0.75, "0 to 0.3 eV": 0.98, "0 to 1.5 eV": 0.95}, "shares_at_the_fermi_level_percent": {"Dy 5d": 76, "Al 3p": 15, "the rest": 8}, "states_at_the_fermi_level_per_eV_per_atom_of_its_element": {"Dy 5d": 0.85, "Al 3p": 0.34}}, "ground_state": {"method": "r²SCAN", "program": "our DFT code", "energy_above_hull_meV_per_atom": 0, "magnetic_order_without_4f_moments": "none"}, "notes_on_the_results": {"notes": ["Within 1.5 eV of the Fermi level the density of states, per eV and atom and averaged over about 0.1 eV, is highest (1.23) at +1.25 eV. Within 1.5 eV of the Fermi level it is lowest (0.39) at −0.50 eV.", "The remaining notes are on the crystal's structure and ground state.", "Learned potentials relaxed some other structures of this formula and put them higher, and DFT didn't calculate them, so one may still be lower."]}, "run_times": {"this_property": ["Our DFT code, r²SCAN single point with density of states (12 atoms, 168 k-points, 910-point k-mesh for the density of states): 32 s on 16 vCPUs (AMD EPYC)."]}}